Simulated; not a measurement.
{"formula": "C7H24NNaO5S2", "space_group": "P-1", "property": "spin–orbit splittings at the band edges", "method": {"name": "r²SCAN with spin–orbit coupling", "program": "dft", "known_error": "In our tests on 11 semiconductors with no atom heavier than tellurium, r²SCAN's split-off energies were typically 5% under the measured ones (in Carrier and Wei, arXiv:cond-mat/0403409), while its gaps are usually too narrow, and its spin splittings have had only one test against measurement (Sakano et al., arXiv:1205.3005)."}, "notes": ["The bands, and so the gap, were made self-consistent with spin–orbit coupling, with no atom moved.", "The crystal has an inversion, which with time reversal keeps every level twofold, so no band's spins are split.", "Coordinates of k are in the reciprocal axes of the conventional cell.", "The remaining notes are on the crystal's structure and ground state.", "In a crystal of molecules, the gap in r²SCAN+rVV10 was typically 35 to 45% narrower than by G₀W₀ in our tests."], "structure": {"cell": {"a": 5.836, "b": 7.58, "c": 17.011, "alpha": 93.38, "beta": 95.96, "gamma": 105.69}, "sites": [["Na", "2i", 0.0043, 0.1661, 0.0712], ["C", "2i", 0.0476, 0.264, 0.5342], ["C", "2i", 0.1847, 0.2934, 0.7209], ["C", "2i", 0.2634, 0.4455, 0.3289], ["C", "2i", 0.2937, 0.3, 0.582], ["C", "2i", 0.3959, 0.136, 0.5758], ["C", "2i", 0.407, 0.7061, 0.6362], ["C", "2i", 0.4846, 0.5628, 0.6829], ["O", "2i", 0.2188, 0.473, 0.1171], ["O", "2i", 0.2226, 0.1461, 0.9644], ["O", "2i", 0.2439, 0.8418, 0.8224], ["O", "2i", 0.2678, 0.02, 0.1414], ["O", "2i", 0.2833, 0.7674, 0.0217], ["N", "2i", 0.3085, 0.3791, 0.6652], ["H", "2i", -0.0204, 0.3842, 0.5399], ["H", "2i", 0.0815, 0.8535, 0.4472], ["H", "2i", 0.0648, 0.2348, 0.4717], ["H", "2i", 0.132, 0.5326, 0.1513], ["H", "2i", 0.1384, 0.3117, 0.3078], ["H", "2i", 0.1767, 0.903, 0.7805], ["H", "2i", 0.1969, 0.2108, 0.9179], ["H", "2i", 0.1964, 0.9721, 0.1884], ["H", "2i", 0.2119, 0.5507, 0.2958], ["H", "2i", 0.2148, 0.7124, 0.8036], ["H", "2i", 0.2438, 0.473, 0.3913], ["H", "2i", 0.251, 0.6493, 0.0446], ["H", "2i", 0.2289, 0.7131, 0.6475], ["H", "2i", 0.2754, 0.0144, 0.5948], ["H", "2i", 0.2708, 0.8539, 0.0656], ["H", "2i", 0.3857, 0.5068, 0.142], ["H", "2i", 0.3981, 0.1725, 0.9743], ["H", "2i", 0.4177, 0.1078, 0.5137], ["H", "2i", 0.4409, 0.0699, 0.1581], ["H", "2i", 0.4131, 0.4107, 0.5553], ["H", "2i", 0.4035, 0.6789, 0.5721], ["H", "2i", 0.4294, 0.8361, 0.3886], ["H", "2i", 0.4664, 0.159, 0.3459], ["H", "2i", 0.4846, 0.6003, 0.7456], ["S", "2i", 0.0085, 0.9234, 0.2985], ["S", "2i", 0.2138, 0.4045, 0.8157]], "relaxed_in": "r²SCAN+rVV10", "starting_structure": "a measured one from the Crystallography Open Database"}, "values": {"r²SCAN_gap_without_the_coupling_eV": 2.96, "r²SCAN_gap_with_the_coupling_eV": 2.96, "valence_top_at": "near k = (0.29, −0.5, 0.42)", "conduction_bottom_at": "zone-boundary point k = (0.5, −0.5, 0)", "valence_spin_splitting_meV": 0, "valence_spin_splitting_coefficient_α_eV_Å": 0, "conduction_spin_splitting_meV": 0, "conduction_spin_splitting_coefficient_α_eV_Å": 0}, "ground_state": {"method": "r²SCAN+rVV10", "program": "dft", "energy_above_hull_meV_per_atom": 58, "magnetic_order": "none"}, "notes_on_the_results": {"notes": ["Without the coupling, neither edge is a threefold level that lies clear of the other bands, so no split-off energy is given.", "The remaining notes are on the crystal's structure and ground state.", "Its volume ends 6% smaller than in the measured structure from which it began. The calculation leaves out thermal and zero-point expansion."]}, "run_times": {"this_property": ["r²SCAN single point, 2 runs (80 atoms): 9 s (12 k-points) and 27 s (60 k-points) on 16 vCPUs (Intel Xeon).", "r²SCAN single point with band energies, 3 runs (80 atoms, 12 k-points): from 20 s (bands at 15 k-points) to 42 s (bands at 69 k-points) on 16 vCPUs (Intel Xeon), summing to 84 s.", "r²SCAN+SOC single point with band energies (80 atoms, 12 k-points, with a search for the band edges over many further k-points): 23 s on 16 vCPUs (Intel Xeon).", "Together these used 38 vCPU-minutes."]}}